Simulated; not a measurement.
{"material": "amorphous Sc₂Si₂O₇ on GaAs", "family": "amorphous insulators on silicon, germanium and other cubic channels", "design": {"channel": "GaAs", "host": "Si", "guest": "Sc", "share": 0.5, "nitrogen": 0}, "what": "one periodic stack of amorphous Sc₂Si₂O₇ and GaAs(001), with two interfaces", "formula": "Ga48Sc26As40O103Si26", "method": "A stack is periodic, with two abrupt interfaces on GaAs(001), and has no native oxide, interlayer, hydrogen or fixed charge. Both of the channel's faces end in Ga. The insulator has just enough extra anions to take the electrons of the faces' cut bonds. The insulator was melted and quenched between the faces by the learned potential PET-MAD, with every mass set to 25 u, under restraints that keep the channel whole, its back bonds free of anions, the anions apart and the film unpolarised. Then r²SCAN relaxed it for up to about eight steps at one k-point, with the channel's inner planes held, and lined up the two sides by the potentials at their atoms. The insulator's edges are medians over 6 cells of the glass alone, which PET-MAD quenched and r²SCAN relaxed. They are from PBE0 with 1/ε∞ of exact exchange, in one snapshot of PET-MAD's zero-point and 300 K vibrations. The channel's edges are HSE06's at r²SCAN's lattice, with the valence edge raised as spin–orbit coupling raises r²SCAN's. The code is our DFT code, but for the channel's lattice and spin–orbit shift and the glass's ε∞, which are VASP's.", "check_against_measurements": {"summary": "This method failed its check, against internal photoemission from one group on 12 channels and photoemission from seven groups on silicon. Between channels, a change in the insulator's conduction edge over the channel's valence edge was 0.68 eV off (root mean square), where 0.5 was allowed and predicting no change gives 0.70. A change of insulator was 0.69 eV off for electrons, against 0.64, and 0.87 for holes, against 0.92. Without silica, both were about twice as far off as predicting no change. Against internal photoemission, the conduction edges of insulators other than silica lay 0.5 eV too low on silicon, on average, and 0.5 eV too high on germanium. Barriers for holes were 0.7 eV too high on average, and Al₂O₃'s and HfO₂'s on silicon 0.9 to 2.3 eV too high. Nine of the alloy channels weren't compared, SiGe among them. The channel's gap, which the barrier for electrons subtracts, is unchecked, as are the density, the permittivity and the bonds.", "properties": {}}, "caveats": ["The potential feels no long-range field, and it sets where the ions near the interface end up, and so the interface's dipole. Melting eight pairs again in r²SCAN moved their mean barriers by up to 0.7 eV, and the standard errors leave that out.", "A stack has a gap if r²SCAN gives it over 0.3 eV at its one k-point. The others are averaged in, and the mean is unsound if they are the majority.", "By our own rule, a cell is partly crystallised if its cations' strongest Bragg peak is over half a perfect crystal's. Glassy ones have 0.15 to 0.4 of it, and some lie between.", "The hybrid's gaps of these glasses can miss those of real films by about 2 eV either way. Silica's is 9.9 eV against a measured 8.9 (Afanas'ev and Stesmans, 2000)."], "this_stack": {"electron_barrier_ev": 2.677, "hole_barrier_ev": 3.55, "r2scan_gap_at_one_k_point_ev": 1.659}, "mean_of_all_stacks": {"electron_barrier_ev": 2.485, "hole_barrier_ev": 3.744, "percent_with_a_gap": 100.0}, "partly_crystallised": false, "strongest_bragg_peak_of_the_cations": 0.199, "mean_atom_of_the_channel_faces": {"bonds_to_insulator_anions": 2.188, "bonds_to_insulator_cations": 0.125, "bonds_along_the_face": 0.0, "share_with_under_four_bonds": 0.0}, "largest_force_left_ev_angstrom": 0.033, "quench_ps": 13.8, "structure_from_learned_potential": {"lattice_angstrom": [[11.336, 0.0, 0.0], [0.0, 11.336, 0.0], [0.0, 0.0, 33.379]], "sites_fractional": [["Ga", 0.9799, 0.9838, 0.4297], ["Ga", 0.2788, 0.2358, 0.4229], ["Ga", 0.986, 0.4795, 0.4205], ["Ga", 0.2659, 0.7596, 0.4343], ["Ga", 0.5473, 0.057, 0.4281], ["Ga", 0.7574, 0.2672, 0.4155], ["Ga", 0.4708, 0.4739, 0.4374], ["Ga", 0.7749, 0.76, 0.4284], ["As", 0.1363, 0.3669, 0.3844], ["As", 0.3954, 0.122, 0.3785], ["As", 0.1351, 0.8822, 0.3882], ["As", 0.3762, 0.6226, 0.389], ["As", 0.6193, 0.3921, 0.3808], ["As", 0.8804, 0.1215, 0.3824], ["As", 0.6323, 0.8827, 0.39], ["As", 0.8833, 0.63, 0.3821], ["Ga", 0.005, 0.2495, 0.3405], ["Ga", 0.2517, 0.0005, 0.3406], ["Ga", 0.0112, 0.7571, 0.3415], ["Ga", 0.2532, 0.503, 0.3418], ["Ga", 0.5086, 0.2589, 0.3381], ["Ga", 0.7508, 0.9991, 0.3409], ["Ga", 0.5013, 0.7521, 0.3443], ["Ga", 0.7514, 0.5059, 0.3394], ["As", 0.125, 0.125, 0.2972], ["As", 0.375, 0.375, 0.2972], ["As", 0.125, 0.625, 0.2972], ["As", 0.375, 0.875, 0.2972], ["As", 0.625, 0.125, 0.2972], ["As", 0.875, 0.375, 0.2972], ["As", 0.625, 0.625, 0.2972], ["As", 0.875, 0.875, 0.2972], ["Ga", 0.0, 0.0, 0.2547], ["Ga", 0.25, 0.25, 0.2547], ["Ga", 0.0, 0.5, 0.2547], ["Ga", 0.25, 0.75, 0.2547], ["Ga", 0.5, 0.0, 0.2547], ["Ga", 0.75, 0.25, 0.2547], ["Ga", 0.5, 0.5, 0.2547], ["Ga", 0.75, 0.75, 0.2547], ["As", 0.125, 0.375, 0.2123], ["As", 0.375, 0.125, 0.2123], ["As", 0.125, 0.875, 0.2123], ["As", 0.375, 0.625, 0.2123], ["As", 0.625, 0.375, 0.2123], ["As", 0.875, 0.125, 0.2123], ["As", 0.625, 0.875, 0.2123], ["As", 0.875, 0.625, 0.2123], ["Ga", 0.0, 0.25, 0.1698], ["Ga", 0.25, 0.0, 0.1698], ["Ga", 0.0, 0.75, 0.1698], ["Ga", 0.25, 0.5, 0.1698], ["Ga", 0.5, 0.25, 0.1698], ["Ga", 0.75, 0.0, 0.1698], ["Ga", 0.5, 0.75, 0.1698], ["Ga", 0.75, 0.5, 0.1698], ["As", 0.125, 0.125, 0.1274], ["As", 0.375, 0.375, 0.1274], ["As", 0.125, 0.625, 0.1274], ["As", 0.375, 0.875, 0.1274], ["As", 0.625, 0.125, 0.1274], ["As", 0.875, 0.375, 0.1274], ["As", 0.625, 0.625, 0.1274], ["As", 0.875, 0.875, 0.1274], ["Ga", 0.0035, 0.994, 0.0848], ["Ga", 0.2512, 0.2481, 0.0839], ["Ga", 0.0099, 0.4917, 0.0871], ["Ga", 0.2551, 0.7487, 0.0837], ["Ga", 0.4993, 0.0014, 0.0825], ["Ga", 0.7443, 0.2514, 0.0841], ["Ga", 0.5048, 0.4971, 0.084], ["Ga", 0.7591, 0.7437, 0.0864], ["As", 0.1417, 0.3864, 0.0433], ["As", 0.3755, 0.1332, 0.0373], ["As", 0.1288, 0.871, 0.0396], ["As", 0.3853, 0.6222, 0.0411], ["As", 0.6192, 0.3736, 0.0367], ["As", 0.874, 0.1227, 0.0448], ["As", 0.643, 0.8746, 0.0452], ["As", 0.8853, 0.6134, 0.0456], ["Ga", 0.0057, 0.2564, 0.0119], ["Ga", 0.2314, 0.0209, 0.9981], ["Ga", 0.0318, 0.7058, 0.0032], ["Ga", 0.2747, 0.5132, 0.99], ["Ga", 0.4756, 0.2737, 0.987], ["Ga", 0.7295, 0.0256, 0.0021], ["Ga", 0.5218, 0.7496, 0.005], ["Ga", 0.7875, 0.4677, 0.0033], ["O", 0.1417, 0.7313, 0.4682], ["O", 0.7746, 0.8163, 0.5444], ["O", 0.1854, 0.1838, 0.9113], ["O", 0.2806, 0.9771, 0.945], ["O", 0.4097, 0.2928, 0.5307], ["O", 0.8783, 0.8696, 0.4548], ["Si", 0.2763, 0.6044, 0.5639], ["O", 0.1369, 0.4514, 0.627], ["O", 0.7653, 0.2325, 0.6634], ["O", 0.8531, 0.7104, 0.6707], ["O", 0.81, 0.1489, 0.5924], ["O", 0.1062, 0.4061, 0.7541], ["O", 0.4365, 0.6469, 0.8455], ["O", 0.6414, 0.9546, 0.5941], ["O", 0.4815, 0.0271, 0.9188], ["O", 0.9175, 0.3964, 0.8954], ["O", 0.8148, 0.7506, 0.7452], ["Sc", 0.0842, 0.9889, 0.6703], ["O", 0.0344, 0.5229, 0.474], ["Si", 0.7475, 0.6433, 0.644], ["O", 0.6489, 0.1796, 0.4453], ["O", 0.2152, 0.5706, 0.6892], ["O", 0.951, 0.4868, 0.6779], ["Si", 0.6203, 0.2331, 0.6678], ["O", 0.7657, 0.9928, 0.9483], ["O", 0.038, 0.4279, 0.8285], ["Si", 0.0581, 0.4992, 0.7872], ["O", 0.9643, 0.8781, 0.6989], ["O", 0.5047, 0.2727, 0.9285], ["O", 0.4152, 0.8153, 0.9046], ["Si", 0.2476, 0.5283, 0.6443], ["Sc", 0.2819, 0.8394, 0.6139], ["Sc", 0.3559, 0.8256, 0.8427], ["Sc", 0.6017, 0.9025, 0.648], ["O", 0.2779, 0.9269, 0.555], ["O", 0.246, 0.6417, 0.6112], ["O", 0.5625, 0.3246, 0.635], ["O", 0.309, 0.1045, 0.7796], ["O", 0.1226, 0.7491, 0.7366], ["Si", 0.8317, 0.8232, 0.7028], ["Sc", 0.4494, 0.637, 0.9091], ["Si", 0.165, 0.7326, 0.781], ["O", 0.414, 0.4523, 0.88], ["O", 0.1535, 0.4455, 0.9], ["Sc", 0.5926, 0.3817, 0.8872], ["O", 0.9623, 0.7087, 0.5191], ["O", 0.1918, 0.7506, 0.8789], ["O", 0.6363, 0.7307, 0.6391], ["O", 0.7808, 0.5518, 0.9575], ["O", 0.8107, 0.4988, 0.5092], ["O", 0.0005, 0.5994, 0.8804], ["O", 0.0926, 0.3047, 0.685], ["O", 0.9588, 0.0938, 0.6522], ["O", 0.9522, 0.1932, 0.9265], ["O", 0.4167, 0.0, 0.8377], ["Sc", 0.0582, 0.7093, 0.6862], ["Si", 0.0747, 0.1264, 0.9359], ["O", 0.11, 0.1459, 0.9837], ["O", 0.6984, 0.5248, 0.667], ["Sc", 0.8072, 0.6442, 0.5486], ["O", 0.4746, 0.0763, 0.4782], ["O", 0.6044, 0.4261, 0.4735], ["O", 0.291, 0.7859, 0.7918], ["O", 0.5503, 0.1091, 0.6676], ["Si", 0.4439, 0.506, 0.8339], ["O", 0.3706, 0.706, 0.554], ["O", 0.6379, 0.218, 0.5414], ["O", 0.6888, 0.6444, 0.4569], ["Si", 0.8744, 0.1909, 0.6328], ["Sc", 0.9077, 0.8869, 0.9301], ["O", 0.6114, 0.3195, 0.7091], ["Si", 0.7668, 0.1616, 0.5464], ["O", 0.2263, 0.13, 0.4613], ["O", 0.377, 0.4685, 0.6412], ["O", 0.3979, 0.5488, 0.4841], ["O", 0.3351, 0.3693, 0.9683], ["O", 0.7774, 0.6557, 0.8154], ["O", 0.9469, 0.3131, 0.6236], ["O", 0.6267, 0.6059, 0.5285], ["O", 0.3801, 0.8154, 0.4708], ["Si", 0.1594, 0.0041, 0.5672], ["O", 0.8839, 0.3451, 0.9765], ["Si", 0.6725, 0.9169, 0.5498], ["Sc", 0.9208, 0.8975, 0.5168], ["Sc", 0.2973, 0.06, 0.8858], ["O", 0.0386, 0.934, 0.5577], ["O", 0.7719, 0.7355, 0.9085], ["Sc", 0.1381, 0.6398, 0.9235], ["O", 0.19, 0.955, 0.8542], ["O", 0.1622, 0.1216, 0.5395], ["O", 0.6203, 0.5488, 0.902], ["Sc", 0.8007, 0.415, 0.706], ["Si", 0.0293, 0.3934, 0.6526], ["O", 0.4557, 0.4904, 0.7267], ["O", 0.5539, 0.8739, 0.5252], ["O", 0.9654, 0.855, 0.873], ["Si", 0.8114, 0.6259, 0.7697], ["O", 0.0168, 0.0533, 0.4806], ["Si", 0.6966, 0.6348, 0.9323], ["O", 0.1738, 0.5861, 0.7882], ["O", 0.9497, 0.5763, 0.7723], ["O", 0.7589, 0.0223, 0.5288], ["O", 0.0451, 0.9909, 0.9311], ["Si", 0.1215, 0.151, 0.4936], ["O", 0.0028, 0.7541, 0.9516], ["O", 0.3483, 0.2055, 0.8556], ["Si", 0.0744, 0.6443, 0.4978], ["O", 0.3808, 0.337, 0.4517], ["O", 0.2544, 0.0813, 0.6994], ["Si", 0.2549, 0.1654, 0.7397], ["Sc", 0.4239, 0.3346, 0.5925], ["Sc", 0.2878, 0.4717, 0.7405], ["O", 0.1125, 0.1797, 0.7489], ["O", 0.5809, 0.6873, 0.9564], ["Si", 0.8672, 0.3061, 0.9284], ["Sc", 0.9349, 0.3667, 0.4969], ["Sc", 0.628, 0.1209, 0.9307], ["O", 0.8135, 0.6047, 0.6032], ["O", 0.1045, 0.2953, 0.4948], ["Sc", 0.8717, 0.7045, 0.8593], ["O", 0.5709, 0.4365, 0.8271], ["O", 0.3698, 0.4534, 0.7969], ["Sc", 0.5315, 0.466, 0.6747], ["Sc", 0.3023, 0.335, 0.9081], ["O", 0.9045, 0.3012, 0.7355], ["O", 0.4434, 0.8745, 0.9836], ["O", 0.1254, 0.5845, 0.9824], ["O", 0.4145, 0.9112, 0.6413], ["O", 0.325, 0.2924, 0.7348], ["Si", 0.1021, 0.8429, 0.8565], ["O", 0.1632, 0.5969, 0.5337], ["O", 0.0671, 0.7832, 0.8132], ["Sc", 0.5152, 0.3562, 0.7667], ["O", 0.1492, 0.8212, 0.654], ["O", 0.8648, 0.232, 0.5217], ["O", 0.7334, 0.2753, 0.9135], ["Sc", 0.3978, 0.9491, 0.5082], ["O", 0.3465, 0.207, 0.6145], ["Sc", 0.5416, 0.2449, 0.4936], ["Si", 0.0426, 0.2915, 0.7306], ["Sc", 0.4787, 0.6936, 0.5081], ["O", 0.615, 0.138, 0.9871], ["Si", 0.0304, 0.46, 0.8756], ["Si", 0.4024, 0.1313, 0.8156], ["Si", 0.6837, 0.5359, 0.4896], ["Sc", 0.371, 0.0849, 0.6523], ["O", 0.322, 0.4706, 0.5631], ["O", 0.7247, 0.9059, 0.6909], ["O", 0.8779, 0.3619, 0.4404], ["O", 0.5111, 0.2054, 0.7977], ["O", 0.7405, 0.5189, 0.7492], ["O", 0.1866, 0.0116, 0.6158], ["Sc", 0.301, 0.4005, 0.5058], ["O", 0.3122, 0.602, 0.941], ["Si", 0.4134, 0.9165, 0.9396]]}, "structure_after_r2scan": {"lattice_angstrom": [[11.336, 0.0, 0.0], [0.0, 11.336, 0.0], [0.0, 0.0, 33.379]], "sites_fractional": [["Ga", 0.968, 0.9816, 0.4282], ["Ga", 0.2667, 0.2283, 0.4215], ["Ga", 0.9749, 0.474, 0.42], ["Ga", 0.2459, 0.7551, 0.4336], ["Ga", 0.5405, 0.0523, 0.4267], ["Ga", 0.7455, 0.2644, 0.414], ["Ga", 0.4465, 0.4755, 0.4379], ["Ga", 0.7695, 0.7539, 0.4256], ["As", 0.128, 0.3632, 0.3845], ["As", 0.3909, 0.1205, 0.3775], ["As", 0.1276, 0.8836, 0.3876], ["As", 0.3648, 0.6221, 0.389], ["As", 0.6114, 0.3945, 0.3803], ["As", 0.8722, 0.1202, 0.3815], ["As", 0.6267, 0.8791, 0.3889], ["As", 0.8816, 0.6271, 0.3804], ["Ga", 0.0001, 0.2461, 0.34], ["Ga", 0.25, 0.9991, 0.3402], ["Ga", 0.0097, 0.7559, 0.3409], ["Ga", 0.2481, 0.4982, 0.3416], ["Ga", 0.5071, 0.2581, 0.3379], ["Ga", 0.7465, 0.9959, 0.3402], ["Ga", 0.4978, 0.7493, 0.3442], ["Ga", 0.7485, 0.5025, 0.3392], ["As", 0.125, 0.125, 0.2972], ["As", 0.375, 0.375, 0.2972], ["As", 0.125, 0.625, 0.2972], ["As", 0.375, 0.875, 0.2972], ["As", 0.625, 0.125, 0.2972], ["As", 0.875, 0.375, 0.2972], ["As", 0.625, 0.625, 0.2972], ["As", 0.875, 0.875, 0.2972], ["Ga", 0.0, 0.0, 0.2547], ["Ga", 0.25, 0.25, 0.2547], ["Ga", 0.0, 0.5, 0.2547], ["Ga", 0.25, 0.75, 0.2547], ["Ga", 0.5, 0.0, 0.2547], ["Ga", 0.75, 0.25, 0.2547], ["Ga", 0.5, 0.5, 0.2547], ["Ga", 0.75, 0.75, 0.2547], ["As", 0.125, 0.375, 0.2123], ["As", 0.375, 0.125, 0.2123], ["As", 0.125, 0.875, 0.2123], ["As", 0.375, 0.625, 0.2123], ["As", 0.625, 0.375, 0.2123], ["As", 0.875, 0.125, 0.2123], ["As", 0.625, 0.875, 0.2123], ["As", 0.875, 0.625, 0.2123], ["Ga", 0.0, 0.25, 0.1698], ["Ga", 0.25, 0.0, 0.1698], ["Ga", 0.0, 0.75, 0.1698], ["Ga", 0.25, 0.5, 0.1698], ["Ga", 0.5, 0.25, 0.1698], ["Ga", 0.75, 0.0, 0.1698], ["Ga", 0.5, 0.75, 0.1698], ["Ga", 0.75, 0.5, 0.1698], ["As", 0.125, 0.125, 0.1274], ["As", 0.375, 0.375, 0.1274], ["As", 0.125, 0.625, 0.1274], ["As", 0.375, 0.875, 0.1274], ["As", 0.625, 0.125, 0.1274], ["As", 0.875, 0.375, 0.1274], ["As", 0.625, 0.625, 0.1274], ["As", 0.875, 0.875, 0.1274], ["Ga", 0.0002, 0.9972, 0.0845], ["Ga", 0.2478, 0.2511, 0.0835], ["Ga", 0.0055, 0.496, 0.0869], ["Ga", 0.2509, 0.7521, 0.0834], ["Ga", 0.496, 0.0043, 0.0822], ["Ga", 0.74, 0.2545, 0.0837], ["Ga", 0.5008, 0.5005, 0.0834], ["Ga", 0.7534, 0.7478, 0.0863], ["As", 0.1345, 0.388, 0.0425], ["As", 0.3683, 0.1349, 0.0361], ["As", 0.1225, 0.8742, 0.0387], ["As", 0.3767, 0.6245, 0.0403], ["As", 0.6112, 0.3747, 0.0357], ["As", 0.8678, 0.1245, 0.044], ["As", 0.6364, 0.8774, 0.0438], ["As", 0.878, 0.6172, 0.0459], ["Ga", 0.9965, 0.2597, 0.0107], ["Ga", 0.2217, 0.0254, 0.9967], ["Ga", 0.0194, 0.7124, 0.0026], ["Ga", 0.2579, 0.5171, 0.9899], ["Ga", 0.461, 0.2772, 0.9858], ["Ga", 0.7223, 0.0293, 0.0009], ["Ga", 0.507, 0.7582, 0.0043], ["Ga", 0.777, 0.475, 0.0036], ["O", 0.1201, 0.7232, 0.4665], ["O", 0.7502, 0.811, 0.543], ["O", 0.1731, 0.1901, 0.9088], ["O", 0.2675, 0.9884, 0.943], ["O", 0.3867, 0.283, 0.5285], ["O", 0.8664, 0.8677, 0.4522], ["Si", 0.2412, 0.5882, 0.5651], ["O", 0.109, 0.4211, 0.6287], ["O", 0.7383, 0.2083, 0.6597], ["O", 0.8241, 0.6923, 0.6671], ["O", 0.7832, 0.1322, 0.5872], ["O", 0.0764, 0.3904, 0.754], ["O", 0.4238, 0.6492, 0.8458], ["O", 0.6151, 0.9456, 0.5923], ["O", 0.4718, 0.0288, 0.917], ["O", 0.8953, 0.4037, 0.8947], ["O", 0.7714, 0.7263, 0.7409], ["Sc", 0.056, 0.9707, 0.6675], ["O", 0.0154, 0.5158, 0.4739], ["Si", 0.7169, 0.6262, 0.6414], ["O", 0.6363, 0.1778, 0.4437], ["O", 0.1861, 0.5487, 0.6897], ["O", 0.9125, 0.4568, 0.6749], ["Si", 0.5936, 0.2143, 0.6653], ["O", 0.7571, 0.9974, 0.9468], ["O", 0.005, 0.4403, 0.8266], ["Si", 0.0286, 0.495, 0.7827], ["O", 0.9355, 0.8549, 0.6986], ["O", 0.4897, 0.2739, 0.9283], ["O", 0.3941, 0.8216, 0.9029], ["Si", 0.216, 0.504, 0.6449], ["Sc", 0.2563, 0.8213, 0.6098], ["Sc", 0.3428, 0.8291, 0.8403], ["Sc", 0.5725, 0.8864, 0.6453], ["O", 0.2564, 0.9178, 0.5523], ["O", 0.2084, 0.6176, 0.6126], ["O", 0.5349, 0.3058, 0.6325], ["O", 0.291, 0.1015, 0.7748], ["O", 0.1196, 0.7546, 0.7327], ["Si", 0.8011, 0.8023, 0.6997], ["Sc", 0.4314, 0.6428, 0.909], ["Si", 0.1524, 0.7281, 0.7776], ["O", 0.3964, 0.4544, 0.8799], ["O", 0.1308, 0.4511, 0.8974], ["Sc", 0.5762, 0.384, 0.8888], ["O", 0.9339, 0.7045, 0.5154], ["O", 0.1746, 0.7461, 0.8763], ["O", 0.6063, 0.7146, 0.6358], ["O", 0.766, 0.5676, 0.9596], ["O", 0.7857, 0.4893, 0.5084], ["O", 0.9773, 0.6075, 0.8805], ["O", 0.0478, 0.2748, 0.6857], ["O", 0.9261, 0.0649, 0.6471], ["O", 0.9416, 0.2026, 0.9257], ["O", 0.4029, 0.0058, 0.8333], ["Sc", 0.039, 0.6994, 0.6862], ["Si", 0.0633, 0.1324, 0.9338], ["O", 0.0989, 0.1483, 0.9817], ["O", 0.6686, 0.5114, 0.6667], ["Sc", 0.7816, 0.638, 0.5464], ["O", 0.4613, 0.0709, 0.4756], ["O", 0.58, 0.4267, 0.4712], ["O", 0.28, 0.7721, 0.7909], ["O", 0.5191, 0.093, 0.6663], ["Si", 0.4275, 0.5085, 0.8343], ["O", 0.337, 0.6922, 0.5585], ["O", 0.6164, 0.2175, 0.5377], ["O", 0.6882, 0.6329, 0.4516], ["Si", 0.8456, 0.1665, 0.6286], ["Sc", 0.8969, 0.8927, 0.9274], ["O", 0.5929, 0.3046, 0.7056], ["Si", 0.7415, 0.1532, 0.5416], ["O", 0.214, 0.1246, 0.4609], ["O", 0.3467, 0.4479, 0.64], ["O", 0.3676, 0.5435, 0.485], ["O", 0.3185, 0.3737, 0.9669], ["O", 0.7637, 0.6405, 0.814], ["O", 0.9228, 0.2858, 0.6198], ["O", 0.6041, 0.6103, 0.5225], ["O", 0.3565, 0.8081, 0.4716], ["Si", 0.1381, 0.9945, 0.565], ["O", 0.8722, 0.3529, 0.9761], ["Si", 0.6458, 0.9094, 0.5477], ["Sc", 0.8962, 0.8912, 0.5144], ["Sc", 0.2847, 0.065, 0.8817], ["O", 0.0172, 0.9263, 0.5546], ["O", 0.753, 0.7395, 0.9064], ["Sc", 0.1196, 0.6444, 0.9228], ["O", 0.1807, 0.9495, 0.8512], ["O", 0.144, 0.1143, 0.5384], ["O", 0.6037, 0.5501, 0.9039], ["Sc", 0.7689, 0.3935, 0.7051], ["Si", 0.9962, 0.3644, 0.6518], ["O", 0.4353, 0.4689, 0.725], ["O", 0.5251, 0.866, 0.5245], ["O", 0.952, 0.8545, 0.8697], ["Si", 0.7795, 0.6062, 0.7675], ["O", 0.0019, 0.0498, 0.4786], ["Si", 0.6792, 0.6419, 0.9325], ["O", 0.1451, 0.5803, 0.7823], ["O", 0.9195, 0.5623, 0.7625], ["O", 0.7263, 0.0144, 0.5243], ["O", 0.0323, 0.9985, 0.926], ["Si", 0.1057, 0.1453, 0.4923], ["O", 0.991, 0.7626, 0.9508], ["O", 0.3276, 0.208, 0.85], ["Si", 0.0498, 0.64, 0.4966], ["O", 0.3652, 0.3326, 0.4504], ["O", 0.2159, 0.0636, 0.6969], ["Si", 0.2192, 0.1521, 0.7364], ["Sc", 0.3945, 0.3172, 0.5902], ["Sc", 0.2658, 0.4512, 0.7404], ["O", 0.0792, 0.1617, 0.7506], ["O", 0.5628, 0.6982, 0.9549], ["Si", 0.8528, 0.3122, 0.9286], ["Sc", 0.9144, 0.3604, 0.4961], ["Sc", 0.6169, 0.1229, 0.9307], ["O", 0.7788, 0.5859, 0.6001], ["O", 0.0881, 0.2897, 0.4936], ["Sc", 0.8503, 0.7082, 0.8575], ["O", 0.557, 0.4416, 0.8289], ["O", 0.3585, 0.4579, 0.796], ["Sc", 0.5036, 0.4458, 0.6719], ["Sc", 0.2797, 0.3439, 0.9082], ["O", 0.8708, 0.2884, 0.7388], ["O", 0.4233, 0.8792, 0.9823], ["O", 0.1091, 0.589, 0.982], ["O", 0.3854, 0.894, 0.6383], ["O", 0.2738, 0.2815, 0.7265], ["Si", 0.0886, 0.8396, 0.8532], ["O", 0.1289, 0.5979, 0.5354], ["O", 0.0544, 0.7811, 0.8094], ["Sc", 0.5252, 0.3753, 0.7684], ["O", 0.1197, 0.8063, 0.6505], ["O", 0.8431, 0.2199, 0.517], ["O", 0.7186, 0.2792, 0.915], ["Sc", 0.3756, 0.9499, 0.5055], ["O", 0.3235, 0.1838, 0.6104], ["Sc", 0.52, 0.2433, 0.49], ["Si", 0.0087, 0.2742, 0.7326], ["Sc", 0.4435, 0.6879, 0.5104], ["O", 0.6058, 0.1392, 0.9869], ["Si", 0.0061, 0.4687, 0.8742], ["Si", 0.3845, 0.1365, 0.8103], ["Si", 0.6653, 0.5339, 0.4858], ["Sc", 0.3392, 0.0663, 0.6501], ["O", 0.2855, 0.4546, 0.5613], ["O", 0.697, 0.8887, 0.6877], ["O", 0.866, 0.3579, 0.4389], ["O", 0.4895, 0.2162, 0.7918], ["O", 0.7003, 0.4936, 0.7524], ["O", 0.1628, 0.9969, 0.6139], ["Sc", 0.2748, 0.3877, 0.5038], ["O", 0.2935, 0.6038, 0.9399], ["Si", 0.3978, 0.9227, 0.938]]}, "definitions": "The barrier for holes is the channel's valence edge less the insulator's, and that for electrons is the insulator's conduction edge less the channel's. By our own rule, the glass's valence edge passes over one filled level for every 20 anions, which in oxides usually puts it 0.2 to 0.7 eV under the highest, and with nitrogen can put it further. Its conduction edge passes over up to as many empty levels that are spread over fewer than ten atoms.", "run_times": ["r²SCAN and HSE06 on the channel's crystal in our DFT code (8 atoms): 46 s on 16 vCPUs (Intel Xeon).", "melt, quench and vibrations of the glass with PET-MAD, 6 runs (110 atoms): 1,724 to 2,504 s each on 4 vCPUs (AMD EPYC).", "r²SCAN relaxation of the glass in our DFT code, 6 runs (110 atoms): 144 to 370 s each on 16 vCPUs (AMD EPYC, Intel Xeon).", "levels of the glass in our DFT code, once with HSE06 and twice with dielectric-dependent PBE0, 6 runs (110 atoms): 204 to 1,012 s each on 16 vCPUs (AMD EPYC).", "melt and quench of the insulator on the channel with PET-MAD, 10 runs (243 atoms): 618 to 1,673 s each on 16 vCPUs (AMD EPYC, Intel Xeon).", "r²SCAN relaxation of the stack in our DFT code, 10 runs (243 atoms): 191 to 976 s each on 16 vCPUs (AMD EPYC, Intel Xeon)."]}